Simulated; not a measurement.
{"title": "Co-reactant's ligand exchange, on hydroxylated β-Ga₂O₃(010), with 5.8 terminal OH and 5.8 bridging OH per nm²: first GaEt₃ binds at O–H and loses Et as C₂H₆; and in this step H₂O replaces the grafted group's Et with OH, releasing C₂H₆", "sort": "co-reactant's ligand exchange", "process": "Steps of this sort occur in a co-reactant's half-cycle of atomic layer deposition. These molecules and this surface are one of many combinations that were calculated for comparison, and need not be a working process.", "equation": "O–GaEt₂* + H₂O → O–GaEt(OH)* + C₂H₆", "notation": "A star marks what is bound to the surface. The atoms before a grafted atom count the surface's hydrogens that its ligands have taken, and it may be bonded to more. Et is ethyl.", "surface": "hydroxylated β-Ga₂O₃(010), with 5.8 terminal OH and 5.8 bridging OH per nm², carrying the product of O–H* + GaEt₃ → O–GaEt₂* + C₂H₆. Its Ga atom is bonded to one O and one OH of the face's own", "molecules": ["GaEt₃, triethylgallium (TEGa)", "H₂O, water", "C₂H₆, ethane"], "series": [{"series": "on several surfaces: first GaEt₃ binds at X–H and loses Et as C₂H₆; and in this step H₂O replaces the grafted group's Et with OH, releasing C₂H₆", "what_changes": "the surface", "here": "hydroxylated β-Ga₂O₃(010), with 5.8 terminal OH and 5.8 bridging OH per nm²"}, {"series": "on hydroxylated β-Ga₂O₃(010), with 5.8 terminal OH and 5.8 bridging OH per nm²: first GaL₃ binds at O–H and loses L as HL; and in this step H₂O replaces the grafted group's L with OH, releasing HL", "what_changes": "the ligand L", "here": "Et"}, {"series": "on hydroxylated β-Ga₂O₃(010), with 5.8 terminal OH and 5.8 bridging OH per nm²: H₂O replaces one Et of grafted GaEt₃", "what_changes": "the number of ligands lost to the surface before", "here": 1}], "method": {"slab": "The slab was cut from the bulk crystal, with 6 planes, of which the lowest 2 are held. Water was split on it, at places that were sought with the learned potential PET-MAD and ranked in r²SCAN+rVV10. Its back has the same ending, which is held too. The cell has r²SCAN+rVV10's own lattice constants. For this record DFT relaxed all but the 64 held atoms of the slab's 182 (Ga₄₉C₄H₄₁O₈₈), in a periodic cell of 11.59 by 12.21 Å at 104° (1.37 nm²) that is 30 Å high.", "dft": "Plane-wave PAW DFT in our DFT code, with a cutoff of 540 eV (around which the plane waves fade out), the Γ point alone, Gaussian smearing of 0.01 eV and a dipole correction. Each gas is one molecule in a box, at the same cutoff. Structures were converged on r²SCAN+rVV10's own forces, to 0.03 eV/Å unless a doubt says otherwise, by our optimiser, in which a learned potential only chooses the next point. Each energy is then a single point with a search for lower electronic states, magnetic ones included. The values in HSE06-D3(BJ), rev-vdW-DF2, RPBE and ωB97M-V are such single points on r²SCAN+rVV10's structures, and not those methods' own minima or saddles. RPBE has no dispersion term, so can put a state that dispersion binds, as it does a large adsorbed molecule, far too high.", "search": "Paths were searched with the potential PET-MAD (PET-MAD-S 1.6, learned from r²SCAN without spin), with D3(BJ) added. From 8 choices of reacting atoms it relaxed 245 poses with the bonds half made, tried to climb from 33 of them to saddles, and drove the bonds from 20 other starts, and found 42 paths, repeats included. The choices were of these sorts: at the grafted Ga, with the molecule's hydrogen going straight to the Et; at the grafted Ga, with the molecule's proton passed on by an OH bonded to two Ga; at the grafted Ga, with the molecule's proton passed on by an OH bonded to one Ga. A second learned potential made 173 further searches for saddles and relaxed 200 poses of the adsorbed gas. 9 of the lowest paths were then tried in DFT. The record gives one that runs downhill from the gas if there is one, and otherwise the lowest, preferring those without side reactions. Each saddle has a negative curvature in DFT, and was followed down on both sides. A lower path, or another reaction altogether, may exist. Any barrier between the gas and the path's start wasn't searched for in DFT.", "zero_point_terms": "They are harmonic, from the vibrations of 17 atoms at and around the reacting bonds, with all the others held. Each is for r²SCAN+rVV10's own states, and needn't suit a method whose value is between others.", "warnings": "The optimiser's points go through the program's interface for dynamics, which can warn of a trajectory's energy whenever the search jumps to an unrelated structure. A real change of electronic state at a given structure shows against its single point, and is then listed as a doubt."}, "known_errors": ["This sort of step missed our check against measurements. Against 4 measured apparent activation energies, of silanes with silica's OH and of water with Al–CH₃, with zero-point terms added, r²SCAN+rVV10 was off by 0.27 eV on average (31% of their mean size), and too low in 2. On the same structures the error was 0.26 eV (30%) in HSE06-D3(BJ), 0.28 eV (33%) in rev-vdW-DF2, 0.48 eV (56%) in RPBE. Of 5 differences over 0.3 eV between those cases, r²SCAN+rVV10 had the right sign in 3, and was off by 0.45 eV (55%) on average. One reference was measured in supercritical CO₂, and one is our slope through two measured rates. No barrier of a metal precursor, or on a nitride, was checked. As a rough test of energies, one molecule's ligand exchanges in r²SCAN+rVV10 released this share of a whole cycle's measured heat, which includes the film's condensation: 72% for Al₂O₃.", "In 97 random steps of this kind, searched with one potential, a second search with twice the tries found a path more than 0.1 eV lower, or one with no barrier, in 16, where barriers averaged 0.9 eV. Three slower ones hadn't ended, and neither search can find a mechanism that wasn't among its routes.", "On our structures, mostly of non-metals, VASP's single points repeated 133 of r²SCAN+rVV10's barriers to 0.008 eV on average (1% of their mean size), and 159 reaction energies to 0.012 eV (1%). A finer k-mesh moved such values by under 0.01 eV on average (under 1%), and by 0.17 eV at most.", "Energies are electronic ones, extrapolated to no smearing, with no zero-point, thermal or entropy terms and no spin–orbit coupling. They hold for this slab and coverage, and the slab's size wasn't varied for this case."], "doubts": ["Some of these results are doubtful; see the notes after them."], "reacting_bonds": {"site_and_mechanism": "at the grafted Ga, with the molecule's hydrogen going straight to the Et", "bonds_to_form": ["H184–C170", "Ga168–O183"], "bonds_to_break": ["O183–H184", "Ga168–C170"]}, "outcome": "One saddle was found on the path.", "values": [{"quantity": "barrier", "definition": "The energy of the saddle less that of the adsorbed complex. The path itself starts 0.53 eV above the latter, and no barrier between those two was calculated.", "eV": {"r²SCAN+rVV10": 1.39, "HSE06-D3(BJ)": 1.48, "rev-vdW-DF2": 1.35, "RPBE": 1.05, "ωB97M-V": 1.56}, "agreement": "The slab's 4 methods with dispersion span 0.21 eV, or 15% of r²SCAN+rVV10's value.", "zero_point_term_to_add_eV": {"r²SCAN+rVV10": -0.15}}, {"quantity": "saddle's energy from the gas", "definition": "The energy of the saddle less that of the reactants apart. It's negative where the saddle lies below the gas's level.", "eV": {"r²SCAN+rVV10": 0.46, "HSE06-D3(BJ)": 0.7, "rev-vdW-DF2": 0.63, "RPBE": 0.9, "ωB97M-V": 0.69}, "agreement": "The slab's 4 methods with dispersion agree on the sign, and span 0.24 eV, or 52% of r²SCAN+rVV10's value. RPBE, without dispersion, has the same sign as r²SCAN+rVV10.", "zero_point_term_to_add_eV": {"r²SCAN+rVV10": -0.03}}, {"quantity": "reverse barrier", "definition": "The energy of the saddle less that of the path's end.", "eV": {"r²SCAN+rVV10": 1.84, "HSE06-D3(BJ)": 1.93, "rev-vdW-DF2": 1.85, "RPBE": 2.2, "ωB97M-V": 2.03}, "agreement": "The slab's 4 methods with dispersion span 0.19 eV, or 10% of r²SCAN+rVV10's value.", "zero_point_term_to_add_eV": {"r²SCAN+rVV10": -0.12}}, {"quantity": "adsorption energy", "definition": "The energy of the adsorbed complex less that of the reactants apart. It's negative where the gas binds, before it reacts. Only places near the reacting sites were searched.", "eV": {"r²SCAN+rVV10": -0.93, "HSE06-D3(BJ)": -0.77, "rev-vdW-DF2": -0.72, "RPBE": -0.15, "ωB97M-V": -0.87}, "agreement": "The slab's 4 methods with dispersion agree on the sign, and span 0.21 eV, or 23% of r²SCAN+rVV10's value. RPBE, without dispersion, has the same sign as r²SCAN+rVV10.", "zero_point_term_to_add_eV": {"r²SCAN+rVV10": 0.12}}, {"quantity": "reaction energy", "definition": "The energy of the products apart less that of the reactants apart. It's negative where the step releases energy. The surface after was relaxed from this path's end, and may not be in its lowest form.", "eV": {"r²SCAN+rVV10": -1.19, "HSE06-D3(BJ)": -1.03, "rev-vdW-DF2": -1.07, "RPBE": -1.46, "ωB97M-V": -1.14}, "agreement": "The slab's 4 methods with dispersion agree on the sign, and span 0.16 eV, or 13% of r²SCAN+rVV10's value. RPBE, without dispersion, has the same sign as r²SCAN+rVV10.", "zero_point_term_to_add_eV": {"r²SCAN+rVV10": 0.05}}, {"quantity": "reaction energy to the lowest product found", "definition": "The same equation's energy, to the lowest product of a separate search over sites and conformers, which a learned potential proposed and DFT relaxed. No path to that product was calculated. This case's series take this value. Its route or site, before it relaxed: at the grafted Ga, with the molecule's hydrogen going straight to the Et. In it Ga168 is bonded to O138, O183, C177 and O155; O183 is bonded to H185, Ga168 and Ga127.", "eV": {"r²SCAN+rVV10": -1.78, "HSE06-D3(BJ)": -1.62, "rev-vdW-DF2": -1.62, "RPBE": -1.89, "ωB97M-V": -1.72}, "agreement": "The slab's 4 methods with dispersion agree on the sign, and span 0.16 eV, or 9% of r²SCAN+rVV10's value. RPBE, without dispersion, has the same sign as r²SCAN+rVV10."}, {"quantity": "reaction energy before anything leaves", "definition": "The energy of the path's end less that of the reactants apart.", "eV": {"r²SCAN+rVV10": -1.38, "HSE06-D3(BJ)": -1.22, "rev-vdW-DF2": -1.22, "RPBE": -1.3, "ωB97M-V": -1.34}, "agreement": "The slab's 4 methods with dispersion agree on the sign, and span 0.16 eV, or 12% of r²SCAN+rVV10's value. RPBE, without dispersion, has the same sign as r²SCAN+rVV10.", "zero_point_term_to_add_eV": {"r²SCAN+rVV10": 0.08}}, {"quantity": "desorption energy of what leaves", "definition": "The energy of the products apart less that of the path's end. It includes the surface's relaxation afterwards, and no barrier to it was searched for.", "eV": {"r²SCAN+rVV10": 0.19, "HSE06-D3(BJ)": 0.19, "rev-vdW-DF2": 0.15, "RPBE": -0.16, "ωB97M-V": 0.2}, "agreement": "The slab's 4 methods with dispersion agree on the sign, and span 0.05 eV, or 26% of r²SCAN+rVV10's value. RPBE, without dispersion, has the opposite sign to r²SCAN+rVV10.", "zero_point_term_to_add_eV": {"r²SCAN+rVV10": -0.04}}], "rate_constants": {"about": "log₁₀ of rates in s⁻¹ over one saddle at one site, by harmonic transition-state theory. Each takes its method's energies, and r²SCAN+rVV10's quantum vibrations of the atoms that the zero-point terms cover, with those under 50 cm⁻¹ raised to that. The spread is that of the methods with dispersion. It isn't the whole error, since tunnelling, other paths, anharmonic motion and the other atoms' entropy are left out. None is given where a barrier is too low for the theory, or from a molecule that the method binds by under 3kT. They haven't been checked against measurements, and aren't rates of growth or etching.", "tables": [{"of": "From the gas over the saddle. It's for a free site and an ideal gas at 1 Torr, and holds while adsorbed molecules mostly desorb again. None is given where they would mostly fill the site.", "rates": [{"celsius": 100, "log10_per_second": {"r²SCAN+rVV10": null, "HSE06-D3(BJ)": -7.0, "rev-vdW-DF2": -6.0, "RPBE": -9.6, "ωB97M-V": -6.8}}, {"celsius": 200, "log10_per_second": {"r²SCAN+rVV10": -2.6, "HSE06-D3(BJ)": -5.1, "rev-vdW-DF2": -4.4, "RPBE": -7.2, "ωB97M-V": -5.0}, "spread_in_decades": 2.5}, {"celsius": 300, "log10_per_second": {"r²SCAN+rVV10": -1.8, "HSE06-D3(BJ)": -3.9, "rev-vdW-DF2": -3.3, "RPBE": -5.6, "ωB97M-V": -3.8}, "spread_in_decades": 2.1}, {"celsius": 400, "log10_per_second": {"r²SCAN+rVV10": -1.2, "HSE06-D3(BJ)": -3.0, "rev-vdW-DF2": -2.5, "RPBE": -4.5, "ωB97M-V": -2.9}, "spread_in_decades": 1.8}]}, {"of": "From the adsorbed complex over the saddle. The molecule can desorb instead, so this doesn't rank gases by how readily they react.", "rates": [{"celsius": 100, "log10_per_second": {"r²SCAN+rVV10": -4.1, "HSE06-D3(BJ)": -5.3, "rev-vdW-DF2": -3.7, "RPBE": null, "ωB97M-V": -6.5}, "spread_in_decades": 2.8}, {"celsius": 200, "log10_per_second": {"r²SCAN+rVV10": -0.6, "HSE06-D3(BJ)": -1.5, "rev-vdW-DF2": -0.2, "RPBE": null, "ωB97M-V": -2.4}, "spread_in_decades": 2.2}, {"celsius": 300, "log10_per_second": {"r²SCAN+rVV10": 1.8, "HSE06-D3(BJ)": 1.0, "rev-vdW-DF2": 2.0, "RPBE": null, "ωB97M-V": 0.2}, "spread_in_decades": 1.8}, {"celsius": 400, "log10_per_second": {"r²SCAN+rVV10": 3.4, "HSE06-D3(BJ)": 2.7, "rev-vdW-DF2": 3.6, "RPBE": null, "ωB97M-V": 2.1}, "spread_in_decades": 1.5}]}, {"of": "Backwards from the path's end over the saddle. The molecule can desorb instead, so this doesn't rank gases by how readily they react.", "rates": [{"celsius": 100, "log10_per_second": {"r²SCAN+rVV10": -11.9, "HSE06-D3(BJ)": -13.2, "rev-vdW-DF2": -12.1, "RPBE": null, "ωB97M-V": -14.5}, "spread_in_decades": 2.6}, {"celsius": 200, "log10_per_second": {"r²SCAN+rVV10": -7.1, "HSE06-D3(BJ)": -8.0, "rev-vdW-DF2": null, "RPBE": null, "ωB97M-V": -9.1}}, {"celsius": 300, "log10_per_second": {"r²SCAN+rVV10": -3.9, "HSE06-D3(BJ)": -4.7, "rev-vdW-DF2": null, "RPBE": null, "ωB97M-V": -5.6}}]}]}, "states": {"about": "All of these are r²SCAN+rVV10's, unless a key names another method. An atom's number is its place in the cell, and a bonded neighbour is any atom within about 1.3 times the sum of the covalent radii, which at a saddle can be a mere contact. Energies count from the surface before the step, with any arriving gas far away. An imaginary wavenumber is from DFT's curvature along a direction that the optimiser's model gave, so its size is a lower limit. Stiff vibrations are the harmonic ones above 1300 cm⁻¹, of the atoms around the reacting bonds alone. A slab's gap and edges are those of the whole thin slab at its k-points, surface states and underside included, so they aren't the material's own. Where a molecule has no bound empty level, its LUMO is a state of its box. The dipole is the whole cell's, and is positive where its positive end is on top.", "in_order": [{"state": "the surface before the step", "is": "a minimum", "lengths_Å": {"Ga168–C170": 1.97}, "bonded_neighbours_Å": {"Ga168": "O138 1.93, O155 2.00, C170 1.97, C177 1.99", "C170": "H175 1.09, H174 1.09, C169 1.54, Ga168 1.97"}, "bader_charges_e": {"Ga168": 1.54, "C170": -0.37}, "gap_eV": {"r²SCAN+rVV10": 2.6, "HSE06-D3(BJ)": 3.53}, "band_edges_from_the_vacuum_eV": {"r²SCAN+rVV10": {"highest_filled": -5.9, "lowest_empty": -3.3}, "HSE06-D3(BJ)": {"highest_filled": -6.47, "lowest_empty": -2.94}}, "dipole_e_Å": 0.08}, {"state": "the arriving gas", "is": "a molecule of H₂O", "lengths_Å": {"O183–H184": 0.96}, "stiff_vibrations_per_cm": [1642, 3811, 3913], "bonded_neighbours_Å": {"O183": "H184 0.96, H185 0.96", "H184": "O183 0.96"}, "bader_charges_e": {"O183": -1.13, "H184": 0.57}, "homo_lumo_gap_eV": {"r²SCAN+rVV10": 7.22, "HSE06-D3(BJ)": 7.97}}, {"state": "the adsorbed complex", "is": "a minimum off the path, the lowest that was found with the gas whole, which may lie at another site", "energy_eV": -0.93, "lengths_Å": {"O183–H184": 0.97, "O183–Ga125": 2.14, "H185–Ga125": 2.45}, "bonded_neighbours_Å": {"Ga125": "O152 1.91, O105 1.92, O132 1.93, O137 1.94, O113 2.10, O183 2.14", "O183": "H184 0.97, H185 0.97, Ga125 2.14", "H184": "O183 0.97", "H185": "O183 0.97"}, "bader_charges_e": {"Ga125": 2.04, "O183": -1.21, "H184": 0.62, "H185": 0.62, "sum over the atoms from the gas": 0.04}, "gap_eV": {"r²SCAN+rVV10": 2.68, "HSE06-D3(BJ)": 3.61}, "dipole_e_Å": 0.11, "other_bonds_since_the_reactants": "Ga125–O183 formed"}, {"state": "the path's start", "is": "a minimum", "energy_eV": -0.39, "lengths_Å": {"H184–C170": 3.3, "Ga168–O183": 3.88, "O183–H184": 0.98, "Ga168–C170": 1.96}, "other_bonds_since_the_reactants": "Ga126–O183 and O153–Ga168 formed, and O138–Ga168 parted"}, {"state": "the saddle", "is": "a saddle", "energy_eV": 0.46, "lengths_Å": {"H184–C170": 1.4, "Ga168–O183": 2.9, "O183–H184": 1.27, "Ga168–C170": 2.18}, "angles_deg": {"O183–H184–C170": 167, "Ga168–C170–H184": 67, "H184–O183–Ga168": 40, "C170–Ga168–O183": 61}, "imaginary_wavenumber_per_cm": 1102, "bonded_neighbours_Å": {"Ga168": "O138 1.99, O155 2.01, O153 2.06, C177 2.00, C170 2.18", "C170": "H174 1.09, H175 1.11, H184 1.40, C169 1.53, Ga168 2.18", "O183": "H185 0.96, Ga126 2.01", "H184": "C170 1.40"}, "bader_charges_e": {"Ga168": 1.7, "C170": -0.42, "O183": -1.2, "H184": 0.45}, "gap_eV": {"r²SCAN+rVV10": 2.62, "HSE06-D3(BJ)": 3.57}, "dipole_e_Å": 0.27, "other_bonds_since_the_reactants": "Ga126–O183 and O153–Ga168 formed"}, {"state": "the path's end", "is": "a minimum", "energy_eV": -1.38, "lengths_Å": {"H184–C170": 1.09, "Ga168–O183": 2.24, "O183–H184": 5.4, "Ga168–C170": 5.25}, "bonded_neighbours_Å": {"Ga168": "O138 1.85, O153 1.95, O155 2.11, O183 2.24, C177 1.95", "C170": "H174 1.09, H175 1.09, H184 1.09, C169 1.52", "O183": "H185 0.96, Ga126 1.92, Ga168 2.24", "H184": "C170 1.09"}, "bader_charges_e": {"Ga168": 1.72, "C170": 0.04, "O183": -1.24, "H184": -0.01}, "gap_eV": {"r²SCAN+rVV10": 3.48, "HSE06-D3(BJ)": 4.55}, "dipole_e_Å": 0.23, "other_bonds_since_the_reactants": "Ga126–O183 and O153–Ga168 formed"}, {"state": "the surface after the step", "is": "a minimum", "lengths_Å": {"Ga168–O183": 2.23}, "stiff_vibrations_per_cm": [1451, 3008, 3044, 3807, 3826], "bonded_neighbours_Å": {"Ga168": "O138 1.85, O153 1.95, O155 2.11, O183 2.23, C177 1.95", "O183": "H185 0.96, Ga126 1.92, Ga168 2.23"}, "bader_charges_e": {"Ga168": 1.72, "O183": -1.24}, "gap_eV": {"r²SCAN+rVV10": 3.48, "HSE06-D3(BJ)": 4.55}, "band_edges_from_the_vacuum_eV": {"r²SCAN+rVV10": {"highest_filled": -6.54, "lowest_empty": -3.06}, "HSE06-D3(BJ)": {"highest_filled": -7.25, "lowest_empty": -2.69}}, "dipole_e_Å": 0.26, "other_bonds_since_the_reactants": "Ga126–O183 and O153–Ga168 formed"}, {"state": "the leaving gas", "is": "a molecule of C₂H₆", "lengths_Å": {"H184–C170": 1.09}, "bonded_neighbours_Å": {"C170": "H184 1.09, H174 1.09, H175 1.09, C169 1.52", "H184": "C170 1.09"}, "bader_charges_e": {"C170": 0.06, "H184": -0.02}, "homo_lumo_gap_eV": {"r²SCAN+rVV10": 8.36, "HSE06-D3(BJ)": 8.75}}]}, "structures": {"about": "Positions in Å of the reacting groups and the atoms that hold them, with the vacuum along +z. The slab is periodic in its plane, so two bonded atoms may be printed a cell apart. The minima and saddles are r²SCAN+rVV10's.", "the path's start": "Ga126 8.88 4.12 15.61; O138 8.65 5.98 15.67; O153 10.21 4.39 17.11; O155 10.23 7.43 17.07; Ga168 10.46 6.01 18.38; C169 8.58 4.69 20.22; C170 8.81 5.99 19.43; H171 8.66 3.80 19.59; H172 9.34 4.57 21.00; H173 7.61 4.67 20.71; H174 7.98 6.21 18.75; H175 8.84 6.84 20.12; C177 12.36 5.85 18.86; O183 7.34 4.10 17.09; H184 6.98 4.98 16.89; H185 7.73 4.14 17.97", "the saddle": "Ga126 8.80 4.04 15.63; O138 8.78 5.97 15.79; O153 10.22 4.37 17.00; O155 10.33 7.77 17.08; Ga168 9.38 6.11 17.69; C169 7.00 6.04 19.85; C170 7.33 6.34 18.40; H171 6.62 5.02 19.96; H172 7.86 6.14 20.51; H173 6.22 6.71 20.23; H174 6.41 6.40 17.81; H175 7.69 7.39 18.31; C177 10.35 6.04 19.43; O183 7.44 4.02 17.12; H184 7.54 5.13 17.73; H185 7.64 3.29 17.71", "the path's end": "Ga126 8.76 4.03 15.59; O138 8.74 5.97 15.61; O153 10.25 4.64 17.19; O155 10.40 7.57 17.16; Ga168 8.95 6.07 17.45; C169 6.53 9.38 21.31; C170 6.11 9.74 19.89; H171 5.72 8.88 21.85; H172 7.39 8.70 21.31; H173 6.81 10.26 21.88; H174 5.27 10.44 19.88; H175 6.93 10.22 19.35; C177 8.13 6.83 19.04; O183 7.63 4.28 17.12; H184 5.81 8.86 19.32; H185 7.69 3.54 17.73"}, "notes_on_the_results": {"doubts": ["The path's start lies 0.53 eV above the adsorbed complex. No path up to it was converged, so a higher saddle may lie there. Or a much easier way may start from that complex.", "Another proposed path, which might be lower, came to nothing in DFT. What stays took another site.", "In the adsorbed complex, from which the barrier counts, the gas is bonded to Ga125 and not to the reacting site. By the saddle that hold has given way to Ga126–O183, and the value includes that change."]}, "run_times": ["search for the lowest product with the learned potential PET-MAD and D3(BJ), 2 runs (185 to 190 atoms): 476 to 984 s each on 16 vCPUs (AMD EPYC, Intel Xeon).", "first guesses at the step's saddles with the learned potential PET-MAD and D3(BJ), 2 runs (185 to 190 atoms): 871 to 875 s each on 16 vCPUs (AMD EPYC).", "relaxations with a learned potential, and not DFT, 3 runs (177 to 185 atoms): 40 to 80 s each on one shared H100.", "checks of the proposed structures with the learned potential PET-MAD and D3(BJ), 3 runs (185 to 190 atoms): 61 to 593 s each on 8 vCPUs (AMD EPYC).", "r²SCAN+rVV10 relaxation in our DFT code, with the learned potential PET-MAD choosing the steps, 17 runs (168 to 185 atoms): 39 to 118 s each on 16 vCPUs (AMD EPYC).", "r²SCAN+rVV10 single point in our DFT code, with a search for lower electronic states, 20 runs (168 to 185 atoms): 55 to 138 s each on 16 vCPUs (AMD EPYC).", "r²SCAN+rVV10 relaxation of a molecule in our DFT code, with the learned potential PET-MAD choosing the steps, 4 runs (3 to 22 atoms): 12 to 37 s each on 8 vCPUs (AMD EPYC, Intel Xeon).", "r²SCAN+rVV10 single point of a molecule in our DFT code, with a search for lower electronic states, 4 runs (3 to 22 atoms): 15 to 35 s each on 8 vCPUs (AMD EPYC).", "search for the step's paths with the learned potential PET-MAD and D3(BJ) (185 atoms): 8,403 s on 16 vCPUs (AMD EPYC).", "searches for saddles and their ends with a learned potential, and not DFT, 3 runs (185 atoms): 38 to 497 s each on one shared H100.", "turning groups about their bonds, with no energies: 4 s on 4 vCPUs (AMD EPYC).", "r²SCAN+rVV10 search for saddles and their ends in our DFT code, with the learned potential PET-MAD choosing the steps (185 atoms): 3,709 s on 16 vCPUs (AMD EPYC).", "rev-vdW-DF2 single point in our DFT code, with a search for lower electronic states, 2 runs (177 to 182 atoms): 85 to 99 s each on 16 vCPUs (AMD EPYC).", "RPBE single point in our DFT code, with a search for lower electronic states, 2 runs (177 to 182 atoms): 58 s each on 16 vCPUs (AMD EPYC).", "HSE06-D3(BJ) single point in our DFT code, with a search for lower electronic states, 2 runs (177 to 182 atoms): 17 s each on one H200.", "ωB97M-V single point in our DFT code, with a search for lower electronic states, 2 runs (177 to 182 atoms): 34 to 44 s each on one H200.", "rev-vdW-DF2 single point of a molecule in our DFT code, with a search for lower electronic states, 2 runs (3 to 8 atoms): 11 to 19 s each on 8 vCPUs (AMD EPYC).", "RPBE single point of a molecule in our DFT code, with a search for lower electronic states, 2 runs (3 to 8 atoms): 6 to 10 s each on 8 vCPUs (AMD EPYC, Intel Xeon).", "HSE06-D3(BJ) single point of a molecule in our DFT code, with a search for lower electronic states, 2 runs (3 to 8 atoms): 12 to 25 s each on 8 vCPUs (AMD EPYC).", "ωB97M-V single point of a molecule in our DFT code, with a search for lower electronic states, 2 runs (3 to 8 atoms): 34 to 64 s each on 8 vCPUs (AMD EPYC).", "rev-vdW-DF2 single points on 4 structures in our DFT code, with a search for lower electronic states (185 atoms): 312 s on 16 vCPUs (AMD EPYC).", "RPBE single points on 4 structures in our DFT code, with a search for lower electronic states (185 atoms): 242 s on 16 vCPUs (AMD EPYC).", "HSE06-D3(BJ) single points on 4 structures in our DFT code, with a search for lower electronic states (185 atoms): 85 s on one H200.", "ωB97M-V single points on 4 structures in our DFT code, with a search for lower electronic states (185 atoms): 143 s on one H200.", "r²SCAN+rVV10 force constants by finite differences in our DFT code, 5 runs (177 to 185 atoms): 747 to 1,481 s each on 16 vCPUs (AMD EPYC).", "r²SCAN+rVV10 force constants by finite differences in our DFT code, 2 runs (3 to 8 atoms): 35 to 171 s each on 8 vCPUs (AMD EPYC, Intel Xeon)."]}